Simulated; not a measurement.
{"fragment": "CHF3", "formula": "CHF3", "face": "Rh(111)", "about": "Part of a network of reactions for the thermal atomic layer deposition of Rh on itself. The slab was cut from the crystal at rev-vdW-DF2's lattice (a = 3.811 Å), and is 6.6 Å thick, with its lowest 50% of atoms held. In rev-vdW-DF2's tests of this slab with Cl, CO and an adatom, a finer k-mesh than the energies' moved an energy of adsorption by up to 0.01 eV (0.6%), a wider cell (where the site was the same) by 0.04 eV (2.1%), and more held layers by 0.06 eV (3.0%), where the percentages are of those energies' mean size. The clean slab has no moment in rev-vdW-DF2, but r²SCAN+rVV10 has a magnetic state that is 3 meV an atom lower, which isn't used.", "method": "Plane-wave PAW DFT. rev-vdW-DF2 made the structures and vibrations, from starts that learned potentials proposed, and r²SCAN+rVV10, optB88-vdW and RPBE are single points on those structures. optB88-vdW is close kin to rev-vdW-DF2, so their agreement shows little, and RPBE has no dispersion, so it binds large fragments too weakly. A star marks what is adsorbed. Each fragment is alone in its cell on a clean face, where a film that grows is crowded and rough. Energies are electronic, with no zero-point energy unless they say so. The slab is Rh64, with its lowest 32 atoms held, in a cell of 1.01 nm² by 25 Å, with a dipole correction. Its k-mesh is 2×2 shifted for structures and 3×3 shifted for energies, which are extrapolated from a Gaussian smearing of 0.2 eV. Each energy had a search for lower electronic states. rev-vdW-DF2's also tested for a magnet, and the other methods have spin only where it found one. Free molecules and solids were relaxed in rev-vdW-DF2 too, in cells and meshes of their own, and each method has one cutoff for them and the slab. Atoms count as bonded within 1.22 times the sum of their covalent radii plus 0.1 Å, and hollows of different stacking aren't told apart. Wavenumbers are with the slab held still, so by the reduced mass the stretch of a bond to one of its atoms is too low, by up to about half where that atom is much the lighter.", "search": "The learned potential PET-MAD relaxed 112 starts, which were made by docking it at random sites. It then tried 64 changes to the lowest. Another learned potential relaxed 144 more starts. DFT relaxed 5 of the proposed structures.", "known_errors": ["Against 9 binding energies of H, O and small molecules on Ru, Rh and Ir, derived from measurements, the mean absolute error was 0.33 eV (29% of the mean size) in rev-vdW-DF2, 0.49 (43%) in r²SCAN+rVV10, 0.33 (29%) in optB88-vdW and 0.29 (25%) in RPBE. In rev-vdW-DF2, all of them were too strong. RPBE's error is mostly that of NH₃ and two alkanes, which it binds too weakly or not at all. In rev-vdW-DF2, 7 differences between them of over 0.2 eV (0.61 on average) were 25% off, and 100% had the right sign. So rev-vdW-DF2 missed our pass mark (0.2 eV and 25%, with differences under 50% off and 85% right in sign). Trends between faces are barely tested. No measured case had a halogen, a precursor or a large ligand, or was on Mo or a compound.", "A random 75 early fragments were searched again, about three times as hard and from another seed. In rev-vdW-DF2 that found a state over 0.1 eV lower (3% of a mean formation energy) in 6 of them, by at most 0.8 eV. The larger ones among them had had about 50 to 65 starts on PET-MAD, where later ones have 112."], "adsorption_energy_eV": {"reaction": "CHF3(g) → CHF3*", "rev-vdW-DF2": -0.18, "r²SCAN+rVV10": -0.28, "optB88-vdW": -0.25, "RPBE": 0.1, "range": "0.38 eV, 188% of their mean size (0.10 eV without RPBE)", "signs": "differ, but only by RPBE's"}, "formation_energy_eV": {"reaction": "3 HF(g) + CH4(g) → CHF3* + 3 H2(g)", "rev-vdW-DF2": 1.85, "r²SCAN+rVV10": 1.84, "optB88-vdW": 1.73, "RPBE": 2.47, "range": "0.74 eV, 38% of their mean size (0.12 eV without RPBE)", "signs": "agree"}, "desorption": {"about": "Whole, by detailed balance with an ideal gas, assuming that every collision sticks with no barrier, on 15 sites a nm². It may react sooner. The adsorbate's atoms vibrate harmonically on a rigid slab, with imaginary modes and those under 50 cm⁻¹ raised to that, which understates the entropy of what is loosely bound.", "°C": [200, 300, 400], "rev-vdW-DF2_zero_point_change_on_adsorbing_eV": 0.01, "free_energy_of_adsorption_at_10_Pa_eV": {"rev-vdW-DF2": [0.88, 1.08, 1.28], "r²SCAN+rVV10": [0.78, 0.98, 1.19], "optB88-vdW": [0.81, 1.01, 1.21]}, "log10_rate_constant_per_s": {"rev-vdW-DF2": [13.3, 13.5, 13.5], "r²SCAN+rVV10": [12.3, 12.6, 12.8], "optB88-vdW": [12.6, 12.8, 13.0], "range": [1.0, 0.9, 0.7]}, "unbound_at_this_structure_or_too_weakly_bound_for_a_rate_in": ["RPBE"]}, "in_rev-vdW-DF2": {"bonded": "no bond to the slab", "bonds_to_the_slab_Å": "none, and the nearest contact is 2.93 Å", "own_bonds_Å": {"F1–C2": 1.35, "C2–H3": 1.1, "C2–F4": 1.34, "C2–F5": 1.35}, "bader_charge_e": -0.05, "bader_charges_e": {"F1": -0.64, "C2": 1.77, "H3": 0.09, "F4": -0.63, "F5": -0.64}, "work_function_eV": {"clean": 5.43, "with_it": 5.64}, "largest_move_of_a_slab_atom_Å": 0.0, "wavenumbers_cm-1": "12 14 21 38 40 46 481 482 666 1050 1067 1095 1312 1315 2969", "structure_Å": "F1 0.00 0.00 3.29; C2 -0.09 -1.33 3.53; H3 -0.86 -1.78 2.88; F4 -0.39 -1.51 4.83; F5 1.12 -1.88 3.29"}, "run_times": ["a search for a fragment's poses with the learned potential PET-MAD (69 atoms): 324 s on 16 vCPUs (AMD EPYC).", "relaxations with a learned potential, and not DFT (69 atoms): 20 s on one shared H100.", "rev-vdW-DF2 relaxation of a slab, 6 runs (64 to 69 atoms): 27 to 600 s each on 16 vCPUs (AMD EPYC, Intel Xeon).", "rev-vdW-DF2 single point on a slab, with a search for lower electronic states, 3 runs (64 to 69 atoms): 18 to 819 s each on 16 vCPUs (AMD EPYC, Intel Xeon).", "r²SCAN+rVV10 single point on a slab, with a search for lower electronic states, 2 runs (64 to 69 atoms): 101 to 931 s each on 16 vCPUs (AMD EPYC, Intel Xeon).", "optB88-vdW single point on a slab, with a search for lower electronic states, 2 runs (64 to 69 atoms): 40 to 52 s each on 16 vCPUs (AMD EPYC).", "RPBE single point on a slab, with a search for lower electronic states, 2 runs (64 to 69 atoms): 29 to 136 s each on 16 vCPUs (AMD EPYC, Intel Xeon).", "rev-vdW-DF2 force constants of an adsorbate by finite differences in the DFT code (69 atoms): 1,037 s on 16 vCPUs (Intel Xeon)."]}